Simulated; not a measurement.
{"formula": "C19H15BrN2O", "space_group": "P-1", "property": "Bader charges", "method": {"name": "r²SCAN+rVV10, with Bader's analysis of the density", "program": "our DFT code", "known_error": "In our tests on over 100 crystals, our DFT code's and VASP's mean charges of an element differed by 0.01 e in the median, and by about 0.3 e at most, in perchlorates, where our DFT code's match a calculation with all the electrons."}, "notes": ["Sites are numbered by element in the order of the structure's list, and are given only where an element's atoms differ by 0.05 e or more.", "A Bader charge is not an oxidation state: in a salt it's usually smaller, and in an alloy it also counts how the atoms share the space.", "Our own script averages the atoms' charges, and gives any maximum of the density on a bond between two like atoms of a non-metal or metalloid to those atoms."], "caution": "The crystal's structure or ground state is in some doubt; see the notes after the results.", "structure": {"cell": {"a": 8.498, "b": 8.918, "c": 10.985, "alpha": 68.74, "beta": 86.05, "gamma": 80.13}, "sites": [["C", "2i", 0.0146, 0.1819, 0.397], ["C", "2i", 0.0146, 0.2197, 0.1309], ["C", "2i", 0.016, 0.2429, 0.9919], ["C", "2i", 0.1289, 0.778, 0.7978], ["C", "2i", 0.1358, 0.7082, 0.0813], ["C", "2i", 0.1275, 0.7969, 0.6677], ["C", "2i", 0.1254, 0.3943, 0.7092], ["C", "2i", 0.1677, 0.7967, 0.1566], ["C", "2i", 0.1575, 0.1755, 0.3293], ["C", "2i", 0.1603, 0.1909, 0.1982], ["C", "2i", 0.1795, 0.4318, 0.5814], ["C", "2i", 0.1883, 0.2485, 0.8067], ["C", "2i", 0.2472, 0.5751, 0.0778], ["C", "2i", 0.2948, 0.3206, 0.5492], ["C", "2i", 0.3093, 0.754, 0.2254], ["C", "2i", 0.3064, 0.1359, 0.7747], ["C", "2i", 0.3556, 0.1737, 0.6439], ["C", "2i", 0.3877, 0.5307, 0.1488], ["C", "2i", 0.4197, 0.6202, 0.2223], ["H", "2i", 0.0144, 0.1698, 0.4988], ["H", "2i", 0.0374, 0.4807, 0.7359], ["H", "2i", 0.0809, 0.8991, 0.1609], ["H", "2i", 0.1336, 0.547, 0.5072], ["H", "2i", 0.2404, 0.7658, 0.8448], ["H", "2i", 0.2232, 0.5045, 0.0209], ["H", "2i", 0.2699, 0.1563, 0.3776], ["H", "2i", 0.2713, 0.187, 0.0449], ["H", "2i", 0.3334, 0.8239, 0.2827], ["H", "2i", 0.3374, 0.3506, 0.4492], ["H", "2i", 0.3417, 0.9755, 0.9626], ["H", "2i", 0.4436, 0.0854, 0.6193], ["H", "2i", 0.4761, 0.9347, 0.8507], ["H", "2i", 0.4713, 0.4247, 0.1474], ["H", "2i", 0.5291, 0.5856, 0.2779], ["O", "2i", 0.3014, 0.1785, 0.1379], ["N", "2i", 0.155, 0.2143, 0.9395], ["N", "2i", 0.3681, -0.0087, 0.8683], ["Br", "2i", 0.3252, 0.7887, 0.5765]], "relaxed_in": "r²SCAN+rVV10", "starting_structure": "a measured one from the Crystallography Open Database"}, "values": {"mean_charges_e": {"C": 0.09, "H": 0.15, "O": -1.23, "N": -1.31, "Br": -0.1}, "charges_of_unlike_sites_e": {"C1": 0.01, "C2": -0.03, "C3": 0.67, "C4": 0.01, "C5": -0.03, "C6": -0.1, "C7": -0.03, "C8": -0.04, "C9": 0.0, "C10": 0.6, "C11": -0.02, "C12": 0.4, "C13": -0.04, "C14": -0.04, "C15": -0.04, "C16": 0.48, "C17": -0.04, "C18": -0.03, "C19": -0.04, "H1": 0.09, "H2": 0.06, "H3": 0.06, "H4": 0.05, "H5": 0.1, "H6": 0.06, "H7": 0.08, "H8": 0.62, "H9": 0.06, "H10": 0.05, "H11": 0.43, "H12": 0.04, "H13": 0.47, "H14": 0.06, "H15": 0.08, "N1": -1.35, "N2": -1.27}, "mean_basin_volumes_Å3": {"C": 10.6, "H": 5.9, "O": 16.6, "N": 15.5, "Br": 36.1}}, "ground_state": {"method": "r²SCAN+rVV10", "program": "our DFT code", "energy_above_hull_meV_per_atom": 228, "magnetic_order": "none"}, "notes_on_the_results": {"notes": ["The basins leave out 2% of the cell, where the density is under 0.001 electrons per bohr³.", "The remaining notes are on the crystal's structure and ground state.", "Its volume ends 6% smaller than in the measured structure from which it began. The calculation leaves out thermal and zero-point expansion.", "In our tests on crystals of molecules, so narrow a gap in r²SCAN+rVV10 was typically 25 to 40% narrower than HSE06's, which may itself be too narrow."]}, "run_times": {"this_property": ["Our DFT code, r²SCAN+rVV10 single point with Bader charges (76 atoms, 72 k-points): 69 s on 16 vCPUs (Intel Xeon)."]}}